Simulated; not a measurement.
{"formula": "LiAsO3", "space_group": "C2/c", "property": "surface energy and band edges", "of": {"face": "(1 0 0)", "termination": "half a plane of Li, with O at 1.14 Å beneath it as cut"}, "method": {"name": "r²SCAN on a slab, with HSE06 for the band edges that are marked so", "program": "dft", "known_error": "In our tests on ten faces, ionisation energies were on average 0.4 eV off in HSE06 and 0.8 in r²SCAN, and up to 1.1 and 1.7 too low (MgO), and seven faces' affinities 0.3 and 0.4 eV off on average, and up to 0.9 and 1.2; the surface energy is untested."}, "notes": ["The band edges are the crystal's own, and leave out the face's states in the gap.", "The cut leaves half of one plane on each side, and a face that ends in a whole plane can have very different values.", "The cut breaks 20.5 Li–O (1.93 to 2.32 Å) bonds per nm², for the two new faces together.", "The slab is bare and stoichiometric. A learned potential (PET-OMat) chose its cut and starting positions, from which r²SCAN relaxed it, with its middle held. A reconstruction may have been missed.", "The remaining notes are on the crystal's structure and ground state.", "A real form can lie above another if it is made at high pressure or temperature. DFT can also misrank two forms, as r²SCAN puts rutile above anatase, and hcp Co above bcc.", "The gap in r²SCAN is typically 20 to 30% too narrow, by our tests."], "caution": "Some of these results are doubtful; see the notes after them.", "values": {"surface_energy_J_per_m2": 0.6, "ionisation_energy_eV": 6.84, "electron_affinity_eV": 2.77, "ionisation_energy_hse06_eV": 7.72, "electron_affinity_hse06_eV": 2.41, "gap_at_face_eV": 3.83, "filled_surface_states_above_valence_top_eV": 0.24, "tensile_surface_stress_averaged_over_directions_N_per_m": 0.0, "outer_atoms_move_out_from_slab_middle_A": {"Li": {"least": -0.71, "greatest": -0.56}}}, "structure": {"cell": {"a": 10.147, "b": 9.326, "c": 5.224, "beta": 110.26}, "sites": [["Li", "4e", 0, 0.105, 0.25], ["Li", "4e", 0, 0.7872, 0.25], ["As", "8f", 0.2081, 0.4043, 0.2366], ["O", "8f", 0.1282, 0.2519, 0.126], ["O", "8f", 0.1195, 0.084, 0.6412], ["O", "8f", 0.1385, 0.4653, 0.4814]], "relaxed_in": "r²SCAN", "starting_structure": "a measured one from the Crystallography Open Database", "slab": {"atoms": 100, "thickness_A": 23.8, "surface_cell": {"a": 5.22, "b": 9.33, "gamma": 90.0}}}, "ground_state": {"method": "r²SCAN", "program": "dft", "energy_above_hull_meV_per_atom": 27, "magnetic_order": "none"}, "notes_on_the_results": {"notes": ["Relaxing moves Li atoms by up to 1.0 Å, so the values are of a face that has rearranged, and may no longer end as it was cut.", "Another cut of this face gives 0.44 J/m², as the mean of its two sides.", "The remaining notes are on the crystal's structure and ground state.", "The crystal lies 27 meV per atom above another structure of this formula, a measured one (COD 1529820) in space group R-3."]}, "run_times": {"this_property": ["The learned potential PET-OMat, first guess at the structure, which DFT may not use (20 atoms): 8 s on 4 vCPUs (Intel Xeon).", "The learned potential PET-OMat, screening and relaxations of candidate slabs, 3 runs (at most 128 atoms): from 2.3 min (1 face) to 12 min (13 faces) on 16 vCPUs, summing to 18 min.", "r²SCAN relaxation in a fixed cell, 10 runs (cell with vacuum): from 12 s (40 atoms, 12 k-points, 8 steps) to 1.7 min (60 atoms, 8 k-points, 10 steps) on 16 vCPUs, summing to 5.8 min.", "r²SCAN single point, 14 runs (cell with vacuum): from 8 s (40 atoms, 12 k-points) to 69 s (60 atoms, 12 k-points) on 16 vCPUs, summing to 4.8 min.", "r²SCAN single point, 5 runs: from 15 s (20 atoms, 48 k-points) to 38 s (40 atoms, 6 k-points, cell with vacuum) on 4 vCPUs (Intel Xeon), summing to 1.9 min.", "r²SCAN single point with band energies, 5 runs (12 k-points, cell with vacuum): from 23 s (60 atoms, bands at 29 k-points) to 75 s (100 atoms, bands at 18 k-points) on 16 vCPUs (AMD EPYC), summing to 3.9 min.", "r²SCAN single point with band energies, 2 runs (20 atoms, bands at 1 k-point): 8 s (24 k-points) and 9 s (36 k-points) on 4 vCPUs (Intel Xeon).", "HSE06 single point with band energies (20 atoms, 24 k-points, bands at 1 k-point): 8 s on 16 vCPUs (AMD EPYC).", "HSE06 single point, 5 runs (6 k-points, cell with vacuum): from 21 s (40 atoms) to 72 s (60 atoms) on 16 vCPUs (AMD EPYC), summing to 3.4 min.", "Together these used 9.7 vCPU-hours.", "These runs were for 5 cuts of its faces together."]}}